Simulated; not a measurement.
{"formula": "Y6Mg5In", "space_group": "Cmmm", "property": "phonon-limited electrical resistivity", "method": {"name": "Harmonic phonons and their coupling to the electrons by linear response in r²SCAN, without spin–orbit coupling, and then the Boltzmann equation, whose result our own script scales to the converged plasma energy", "program": "dft", "known_error": "In our tests it gave 0.35 to 1.6 times the measured resistivities of 37 compounds, and typically 0.85 times."}, "notes": ["The mesh of phonons stands for a supercell 11 Å wide. The electrons' smearing of 0.4 eV, with which the phonons were calculated, can hide a weak charge-density wave. For the sums over the Fermi surface, the phonons and their coupling were interpolated onto a much denser mesh.", "The resistivity that is given without an axis is the inverse of the conductivity's mean over directions, the mean free path is a mean too, and the plasma energy a root mean square.", "Spin fluctuations are left out, and if they are strong here they would add to the resistivity.", "In our tests on 20 superconductors, λ in r²SCAN was typically 1.5 times the value inferred from experiment."], "structure": {"cell": {"a": 5.375, "b": 16.15, "c": 7.578}, "sites": [["Y", "4k", 0, 0, 0.2514], ["Y", "8n", 0, 0.3342, 0.2501], ["Mg", "2b", 0.5, 0, 0], ["Mg", "4i", 0, 0.1669, 0], ["Mg", "4j", 0, 0.171, 0.5], ["In", "2c", 0.5, 0, 0.5]], "relaxed_in": "r²SCAN", "starting_structure": "a calculated one from the Alexandria database"}, "values": {"resistivity_300K_microohm_cm": 48, "resistivity_by_axis_300K_microohm_cm": {"a": 40, "b": 51, "c": 56}, "resistivity_rise_300K_percent_per_K": 0.36, "resistivity_77K_microohm_cm": 8.3, "resistivity_of_8nm_wire_along_best_of_three_axes_300K_microohm_cm": 53, "current_weighted_mean_free_path_300K_nm": 4.0, "drude_lifetime_300K_fs": 11, "electronic_thermal_conductivity_by_wiedemann_franz_300K_W_per_m_K": 15, "plasma_energy_eV": 3.1, "plasma_energy_by_axis_eV": {"a": 3.4, "b": 3.0, "c": 2.8}, "root_mean_square_fermi_speed_1e6_m_per_s": 0.31, "states_of_both_spins_at_fermi_level_per_eV_per_atom": 1.04, "electron_phonon_coupling_lambda": 0.36, "transport_electron_phonon_coupling": 0.4, "phonon_energy_below_which_half_of_the_transport_coupling_lies_meV": 13, "phonon_energy_below_which_half_of_the_resistivity_at_77K_lies_meV": 11}, "ground_state": {"method": "r²SCAN", "program": "dft", "energy_above_hull_meV_per_atom": 0, "magnetic_order": "none"}, "notes_on_the_results": {"notes": ["In μΩ cm, the resistivity is 1207 times the transport coupling, λ_tr, over the square of the plasma energy in eV, times 0.96 for how fully 300 K excites the phonons, and times 0.97 for the rest: the current favours the states that scatter least, and the bands change within kT of the Fermi level. The rise with temperature and the value at 77 K are by Ziman's formula, which at 77 K lay 10 to 80% above the full Boltzmann equation in our tests.", "The wire is a square one along a, the best of three directions at right angles, whose walls scatter every electron diffusely. Wires in other directions may differ: in our two tests on cubic metals, they gave up to 7% more in NiAl, and about twice as much in ReO₃.", "The mean free path isn't scaled to the converged plasma energy, and its convergence with the mesh for the Fermi surface wasn't checked. With an eighth of the points on the mesh for the Fermi surface, the resistivity comes out 2% lower, and changes by up to 3% along single directions, and the wire's differs by under 1%. The full mesh's density of states is within 3% of the converged one. The phonons' own mesh wasn't refined. At q = (0, 1, 0), q = (0, 1, 0.5), q = (0.5, 0.5, 0) and q = (0.5, 0.5, 0.5) in the reciprocal axes of the cell that is given, where a distortion would double the primitive cell, the phonons are merely interpolated, so an instability there could be missed."]}, "run_times": {"this_property": ["r²SCAN single point (12 atoms, 24 k-points): 15 s on 4 vCPUs (Intel Xeon).", "r²SCAN single point (12 atoms, 270 k-points): 12 s on 16 vCPUs (Intel Xeon).", "r²SCAN relaxation (12 atoms, 144 k-points, 4 steps): 14 s on 16 vCPUs (Intel Xeon).", "r²SCAN DFPT electron–phonon coupling with its ground state, Boltzmann resistivity and Eliashberg equations (12 atoms, 162 k-points, 6-point q-mesh, 3,072-point fine k- and q-mesh): 44 min on 60 vCPUs (Intel Xeon).", "Together these used 44 vCPU-hours."]}}